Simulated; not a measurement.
{"formula": "K2OsCdH6", "space_group": "P-3m1", "property": "effective masses", "method": {"name": "r²SCAN without spin–orbit coupling or phonons, as the bare bands' conductivity masses, averaged over each edge's carriers at 300 K", "program": "The DFT code and BoltzTraP2 26.3.1"}, "notes": ["A carrier's mass is the harmonic mean over directions.", "The distance to the next band is the least at one k-point, among the states within 0.1 eV of the edge.", "Spin–orbit coupling on its heavy atoms can change the masses markedly.", "The remaining notes are on the crystal's structure and ground state.", "The gap in r²SCAN is typically 20 to 30% too narrow, by our tests."], "caution": "Some of these results are doubtful; see the notes after them.", "structure": {"cell": {"a": 5.893, "c": 5.222}, "sites": [["K", "2d", "1/3", "2/3", 0.1932], ["Os", "1a", 0, 0, 0], ["Cd", "1b", 0, 0, 0.5], ["H", "6i", 0.1443, 0.8557, 0.8296]], "relaxed_in": "r²SCAN", "starting_structure": "a calculated one from the Alexandria database"}, "values": {"electron_mass_mₑ": 0.92, "electron_masses_by_direction_mₑ": {"in the ab plane": 1.0, "along c": 0.77}, "electron_density_of_states_mass_mₑ": 2.1, "effective_density_of_conduction_states_at_300_K_per_cm3": 7.4e+19, "conduction_bottom_at": "L", "distance_to_the_next_conduction_band_eV": 0.53, "hole_mass_mₑ": 5.9, "hole_masses_by_direction_mₑ": {"in the ab plane": 27, "along c": 2.3}, "hole_density_of_states_mass_mₑ": 16, "effective_density_of_valence_states_at_300_K_per_cm3": 1.6e+21, "valence_top_at": "M", "distance_to_the_next_valence_band_eV": 0.0}, "ground_state": {"method": "r²SCAN", "program": "dft", "energy_above_hull_meV_per_atom": 6, "magnetic_order": "none"}, "notes_on_the_results": {"notes": ["With spin–orbit coupling the valence top is at Γ, so the holes' masses may differ from these."], "on_the_method": {"known_error": "We have no test on bands as narrow as its holes', whose masses depend strongly on the functional, and whose real carriers often hop as small polarons."}}, "run_times": {"this_property": ["r²SCAN single point with band energies (10 atoms, 80 k-points, bands at 51 k-points): 10 s on 4 vCPUs (Intel Xeon).", "r²SCAN single point with band energies, 4 runs (10 atoms, 80 k-points): from 6 s to 7 s (both of those: bands at 320 k-points) on 16 vCPUs (AMD EPYC), summing to 27 s.", "BoltzTraP2, band interpolation and Boltzmann transport (10 atoms, 4 bands, 390 irreducible k-points): 6 s on 4 vCPUs (Intel Xeon).", "Together these used 8.3 vCPU-minutes."]}}